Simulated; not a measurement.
{"formula": "InGaS3", "space_group": "Cmc2_1", "property": "point defect", "of": {"defect": "Mg on In's site"}, "method": {"name": "DD-RSH-CAM supercell at one k-point, with the atoms held where r²SCAN+rVV10 left them after a search in PBEsol, and corrected for its size", "program": "VASP 6.6.1, with our DFT code for the band gap and the permittivities, and pydefect 0.10.1 for the correction", "known_error": "Four deep acceptors' levels were 0.4 to 1.2 eV deeper than measured."}, "notes": ["Charges from +3 to −1 were calculated, in a supercell of 50 atoms whose images lie 9.7 Å apart. There, at one mean-value k-point, away from Γ, VASP relaxed 16 defect structures with PBEsol, and then, with r²SCAN+rVV10, the best at each charge that the defect held. A relaxation stops, often at its first step in the second functional, once it is predicted to gain under 4 meV more in the first or 8 meV in the second, and that gain is counted. One that runs out of steps may have up to 50 meV left. The size correction (after Kumagai and Oba) uses a static permittivity of 6.7 to 12.6 by axis.", "This Mg has no valence electron left to give once the defect's charge is −1, so at +1 and +3 the further holes are on the host's atoms. Only the nearest neighbours are listed, so longer bonds may be left out.", "The remaining notes are on the crystal's structure and ground state.", "The gap in r²SCAN+rVV10 is typically 20 to 30% too narrow, by our tests."], "caution": "Some of these results are doubtful; see the notes after them.", "structure": {"cell": {"a": 3.763, "b": 19.235, "c": 6.157}, "sites": [["In", "4a", 0, 0.1667, 0], ["Ga", "4a", 0, 0.3856, 0.0555], ["S", "4a", 0, 0.0646, 0.7064], ["S", "4a", 0, 0.2797, 0.2402], ["S", "4a", 0, 0.3969, 0.6948]], "relaxed_in": "r²SCAN+rVV10", "starting_structure": "a calculated one from the Materials Project"}, "values": {"host_band_gap_eV": 3.24, "stable_charges": null, "transition_levels": [{"charges": "+3/+1", "above_valence_band_eV": null, "below_conduction_band_eV": null}, {"charges": "+1/-1", "above_valence_band_eV": 1.0, "below_conduction_band_eV": 2.24}]}, "ground_state": {"method": "r²SCAN+rVV10", "program": "our DFT code", "energy_above_hull_meV_per_atom": 0, "magnetic_order": "none"}, "notes_on_the_results": {"notes": ["VASP then ran DD-RSH-CAM on five of the defect's structures and on the perfect cell, with the atoms held. Those are the states that were stable in r²SCAN or might become so, and the hybrid hasn't tested any other charge. The valence-band top is the perfect cell's highest level, moved by r²SCAN's step from its k-point to the true top, and the gap of 3.2 eV is DD-RSH-CAM's by our DFT code. DD-RSH-CAM's share of exact exchange falls from 100% at short range to 17% at long range, which is the inverse of the crystal's electronic permittivity, and is half way between at 0.4 Å.", "As the Fermi level rises through the gap, the defect's charge seems to go from +3 to +1, then −1. (+3/+1) isn't settled: at a charge of +2, no state was found that holds its electron, but with a calculated band mass of 0.25 free-electron masses that would be bound too tightly for a hydrogen-like model. Whatever that state's energy, the charges +3 and +1 cross 0.40 eV above the valence-band top and 2.84 eV below the conduction-band bottom. The charge of +1 may not be stable at all, since the state at a charge of +2 may lie lower. (+1/−1) lies 1.00 eV above the valence-band top and 2.24 eV below the conduction-band bottom. It takes more than one electron at once (negative U), and there the charge 0 lies 0.35 eV higher.", "Counting from the valence-band top, the study from r²SCAN+rVV10's energies, in HSE06's gap of 2.8 eV, has (+3/+1) unsettled at 0.05 eV; (+1/0) at 0.52 eV; (0/−1) at 0.61 eV. That puts (+1/0) 2.25 eV and (0/−1) 2.16 eV below HSE06's conduction-band bottom. That study's energy at a charge of 0 isn't plain r²SCAN's, whose self-interaction tends to spread a carrier. The trapped hole's energy is taken from its orbital, as calculated in the same structure without that carrier.", "At a charge of −1, it has 6 S at 2.49 to 2.66 Å, where In had 6 S at 2.54 to 2.68 Å. At a charge of +1, it has 6 S at 2.48 to 2.70 Å, where In had 6 S at 2.54 to 2.68 Å, and lies 0.4 Å off the site, and 2 S atoms have moved 0.9 Å off their sites, and two S have formed a bond of 2.12 Å. At a charge of +3, it has 5 S at 2.45 to 2.65 Å, where In had 6 S at 2.54 to 2.68 Å (of which 1 S is now 3.28 Å away), and lies 0.5 Å off the site, and one S atom has moved 1.6 Å off its site, and two S have formed a bond of 2.03 Å.", "At a charge of +3, DD-RSH-CAM leaves a force of 0.9 eV/Å, net of any in the perfect cell, on an atom, so that state might gain up to some tenths of an eV by relaxing. With self-interaction taken out, the study in r²SCAN traps a hole 0.61 eV from the valence-band top, at a charge of 0. Methods can differ by half an eV or more on such a carrier, even on one structure."]}, "run_times": {"this_property": ["Our DFT code, r²SCAN DFPT permittivity and Born charges with their ground state (10 atoms, 60 k-points, further k-points of its own for the field's response): 32 s on 4 vCPUs (AMD EPYC 9R45).", "Our DFT code, RPA@r²SCAN dielectric matrix at one q-point with its ground state (10 atoms, 6 k-points, 930 empty bands, 150 eV screening cutoff): 39 s on 16 vCPUs (AMD EPYC).", "Our DFT code, DD-RSH-CAM single point (10 atoms, 48 k-points): 55 s on 16 vCPUs (AMD EPYC).", "Our DFT code, DD-RSH-CAM's screened stand-in single point with band energies (10 atoms, 48 k-points, bands at 4 k-points): 71 s on 16 vCPUs (AMD EPYC).", "Our DFT code, r²SCAN single point, 2 runs (10 atoms): 9 s (40 k-points) and 22 s (200 k-points) on 4 vCPUs (AMD EPYC).", "Our DFT code, r²SCAN single point with band energies, 3 runs (10 atoms): from 12 s (40 k-points, bands at 14 k-points) to 25 s (40 k-points, bands at 63 k-points) on 4 vCPUs (AMD EPYC), summing to 50 s.", "Our DFT code, HSE06 single point with band energies (10 atoms, 48 k-points, bands at 4 k-points): 66 s on 16 vCPUs (AMD EPYC).", "Our DFT code, r²SCAN DFPT Γ-point phonons, permittivity and Born charges with their ground state (10 atoms, 60 k-points, further k-points of its own for the field's response): 38 s on 16 vCPUs (AMD EPYC).", "pydefect, finite-size charge corrections, 28 runs: 2 to 4 s each on 4 vCPUs, summing to 75 s.", "Its runs, timed or not, include those on the perfect crystal, and the semilocal search for the defect's structures."]}}